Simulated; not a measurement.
{"material": "amorphous Ge₁₀Se₅₇S₃₃", "nominal_atomic_percent": {"Ge": 10.0, "S": 33.0, "Se": 57.0}, "how_its_cells_were_made": "A learned potential (a NEP) cooled 6 melts of about 100 atoms (starting temperature 1200 K) at 0.7 K/ps, under 0.3 GPa, and another, PET-MAD, annealed them. VASP, in r²SCAN+rVV10 without spin, then relaxed each glass's atoms and volume at 0 K. The melts were cooled under a load, which was chosen to bring six trial glasses near their measured densities. So fast a quench leaves more disorder than a real glass has, and the composition may really crystallise or unmix.", "cell": "Number 4 of 6. One cell's values scatter about the glass's.", "atoms_in_the_cell": {"Ge": 10, "S": 33, "Se": 57}, "structure": {"method": "A learned potential's quench, last relaxed in r²SCAN+rVV10 by our DFT code.", "cubic_cell_side_angstrom": 14.304, "positions_angstrom": {"Ge": [[8.43, 9.68, 1.61], [3.63, 0.99, 13.13], [0.63, 11.06, 1.47], [1.43, 13.22, 3.88], [0.7, 9.61, 4.6], [8.04, 6.41, 8.08], [4.14, 4.37, 10.38], [10.73, 7.08, 10.7], [3.69, 12.83, 1.4], [5.84, 2.9, 13.27]], "S": [[0.08, 13.12, 2.14], [0.38, 1.77, 0.3], [3.42, 14.05, 3.22], [8.79, 10.44, 6.34], [4.06, 2.58, 0.32], [9.12, 8.34, 11.63], [2.2, 1.68, 11.51], [7.05, 14.15, 2.07], [0.66, 4.64, 9.52], [0.68, 0.6, 5.15], [5.6, 4.77, 12.06], [1.71, 11.51, 5.29], [11.98, 4.7, 4.96], [10.72, 5.25, 11.99], [8.45, 9.32, 9.96], [3.46, 2.26, 10.01], [11.48, 10.59, 8.41], [7.45, 4.45, 8.96], [2.59, 13.49, 13.84], [1.04, 5.42, 6.25], [9.57, 10.96, 3.05], [8.46, 10.95, 14.02], [2.29, 3.84, 6.73], [4.2, 4.67, 3.96], [10.47, 10.63, 13.71], [1.31, 7.91, 0.62], [6.11, 11.41, 4.69], [11.37, 12.11, 0.59], [13.01, 2.81, 14.07], [10.6, 2.92, 2.4], [9.66, 7.86, 1.04], [6.78, 10.1, 6.15], [1.71, 13.7, 8.12]], "Se": [[4.03, 8.41, 5.49], [5.34, 4.45, 8.27], [10.7, 0.44, 11.58], [13.57, 5.43, 2.25], [8.2, 1.15, 7.9], [6.76, 8.14, 9.15], [13.2, 5.11, 6.78], [2.96, 10.61, 1.72], [7.9, 6.42, 5.69], [8.4, 6.26, 1.93], [3.62, 9.6, 8.98], [13.85, 6.55, 0.26], [9.91, 9.49, 4.68], [6.22, 3.94, 3.5], [3.11, 6.98, 14.06], [6.34, 7.0, 1.09], [13.53, 9.67, 2.77], [11.26, 1.76, 0.58], [8.91, 13.33, 10.92], [3.43, 7.7, 7.67], [8.27, 0.8, 0.49], [1.83, 12.52, 10.05], [13.91, 1.89, 3.71], [12.95, 12.8, 13.53], [2.21, 5.84, 10.52], [11.64, 3.78, 10.61], [5.41, 13.91, 9.04], [12.9, 8.05, 10.69], [6.47, 13.41, 5.51], [13.88, 3.5, 11.13], [11.83, 6.45, 3.68], [11.13, 1.16, 5.65], [1.19, 2.7, 2.14], [6.28, 8.99, 2.36], [9.16, 13.42, 8.59], [3.02, 2.98, 4.83], [0.42, 1.1, 8.58], [4.92, 11.56, 11.84], [5.79, 0.78, 12.2], [7.68, 4.08, 5.33], [3.52, 8.08, 12.01], [12.24, 10.32, 10.48], [5.43, 9.45, 12.59], [1.36, 10.36, 9.43], [6.0, 12.53, 0.99], [12.6, 0.15, 8.46], [2.26, 7.91, 4.05], [10.37, 6.7, 8.38], [10.04, 2.5, 7.26], [4.55, 13.69, 6.85], [13.81, 8.94, 6.51], [9.88, 1.26, 3.66], [6.27, 11.88, 9.82], [0.01, 10.86, 13.49], [7.79, 3.11, 0.29], [13.13, 11.18, 7.11], [12.54, 13.62, 10.69]]}}, "density": {"method": "The volume that VASP's r²SCAN+rVV10 gave after the learned potential's quench.", "known_error": "It was about 4% under the measured density in 32 chalcogenide glasses and films.", "g_per_cm3": 3.57}, "thermal_conductivity": {"method": "Calculated by the harmonic theory of Allen and Feldman, in r²SCAN+rVV10 without spin, by our plane-wave PAW DFT code. That relaxed the cell's atoms again at its volume, to 0.003 eV/Å, and found its force constants by perturbation theory, at 300 eV and Γ. They were interpolated to 4×4×4 wavevectors, with the long-ranged forces of the Born charges. A mode's diffusivity sums its couplings to the others by the heat flux, and we gave that sum's delta function a Gaussian's standard deviation of 0.44 meV, which is four spacings of the lower half of the modes. The modes have Bose–Einstein statistics, and the structure is frozen at every temperature. Anharmonicity, the long free paths of sound waves, any electrons' heat and a film's interfaces are left out.", "known_error": "It usually reads low, and it failed its check on changes. For about 35 chalcogenide glasses and films at room temperature, it gave a median of about 0.75 of the measured value, and 0.6 to 1.15 for eight in ten. Most bulk selenides read about 0.7, as did Ge₂Sb₂Te₅, the best-measured film, while one laboratory's films and two Te-rich glasses mostly read high. It followed the changes among bulk Ge–Ga–Se glasses, but among like tellurides it did worse than assuming none. Other temperatures are unchecked, and many such glasses soften or crystallise below 600 K.", "at_300_k_w_per_m_k": 0.126, "along_x_y_and_z_at_300_k_w_per_m_k": [0.135, 0.107, 0.137], "by_temperature_w_per_m_k": {"100 K": 0.117, "150 K": 0.122, "200 K": 0.124, "250 K": 0.126, "300 K": 0.126, "400 K": 0.127, "500 K": 0.127, "600 K": 0.128}}, "dielectric_response": {"method": "Perturbation theory in r²SCAN+rVV10 by our DFT code, on one shifted k-point, with the ions' part from the harmonic modes at Γ. One soft mode can dominate that part in a cell.", "known_error": "These weren't checked against measurements, and defect levels in a quenched cell's gap can inflate them. In 99 chalcogenide cells the electronic constant was a median 6% above that of a method in VASP, and the static one 9%.", "electronic_dielectric_constant": 6.11, "static_dielectric_constant": 7.1, "mean_born_charges_e": {"Ge": 2.45, "S": -0.59, "Se": -0.09}}, "run_times": ["r²SCAN+rVV10 relaxation, perturbation theory with a field and Allen–Feldman sums in our DFT code (100 atoms): 810 s on 16 vCPUs (AMD EPYC)."]}